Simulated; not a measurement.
{"formula": "RhSbS3", "space_group": "Pnma", "property": "orbital make-up of the electronic states", "method": {"name": "r²SCAN, with Löwdin's projections of the states", "program": "our DFT code", "known_error": "In our tests on 61 crystals, our DFT code and VASP agreed within 0.05 eV on a centre and 1 point on a share nine times in ten, but another choice of orbitals often changes a share by 10 to 60% of itself, and typically moves a centre by 0.1 eV, or by 0.3 for an early metal's d and 0.7 for a metal's p."}, "notes": ["Our DFT code projects the states on free atoms' orbitals, made orthogonal by Löwdin's method, and our own script averages over energy, so counts and shares are approximate.", "A shell's centre is the mean energy of the middle 80% of its filled states, over all its element's atoms, and its marks are the means around their 10% and 90% points. Its count includes its share of the bonds, so a formally empty shell has one too.", "Energies are from the valence-band top, and states are counted down to −12 eV, or −17 for Sb 5s, Sb 5p and S 3p. A shell may have gaps between its marks, so its centre is a mean and needn't be a level. Weight in a distant band can pull a mark far out, and the centre too.", "The shares of the highest filled and the lowest empty state are means over any states that are degenerate with them. Those within 0.3 eV can differ, since a flatter band nearby can outweigh that state.", "The rest of the states lies in shells that aren't named, such as most elements' outer s, or in no orbital, as between the atoms. Most metals' empty p shells aren't projected on, so their neighbours' counts and shares take in part of that weight.", "These states are calculated without spin–orbit coupling, which would split Sb 5p."], "caution": "The crystal's structure or ground state is in some doubt; see the notes after the results.", "structure": {"cell": {"a": 8.754, "b": 3.666, "c": 12.498}, "sites": [["Rh", "4c", 0.1637, 0.25, 0.048], ["Sb", "4c", 0.0108, 0.25, 0.6697], ["S", "4c", 0.1745, 0.25, 0.4948], ["S", "4c", 0.2989, 0.25, 0.2109], ["S", "4c", 0.4952, 0.25, 0.6014]], "relaxed_in": "r²SCAN", "starting_structure": "a calculated one from the Alexandria database"}, "values": {"filled_shells": {"Rh 4d": {"electrons_per_atom": 7.8, "centre_eV": -2.78, "lower_mark_eV": -5.4, "upper_mark_eV": -0.9}, "Sb 5s": {"electrons_per_atom": 1.8, "centre_eV": -8.71, "lower_mark_eV": -13.9, "upper_mark_eV": -2.5}, "Sb 5p": {"electrons_per_atom": 2.4, "centre_eV": null, "lower_mark_eV": null, "upper_mark_eV": -1.2}, "S 3p": {"electrons_per_atom": 4.5, "centre_eV": -3.67, "lower_mark_eV": -6.4, "upper_mark_eV": -1.1}}, "shares_within_0.3_eV_of_the_valence_band_top_percent": {"S 3p": 46, "Rh 4d": 31, "Sb 5p": 12, "Sb 5s": 7, "the rest": 4}, "shares_within_0.3_eV_of_the_conduction_band_bottom_percent": {"Rh 4d": 32, "S 3p": 30, "Sb 5p": 23, "Sb 5s": 1, "the rest": 14}, "shares_of_the_highest_filled_state_percent": {"S 3p": 53, "Rh 4d": 25, "Sb 5p": 10, "Sb 5s": 9, "the rest": 3}, "shares_of_the_lowest_empty_state_percent": {"Sb 5p": 34, "Rh 4d": 26, "S 3p": 26, "the rest": 14}}, "ground_state": {"method": "r²SCAN", "program": "our DFT code", "energy_above_hull_meV_per_atom": 12, "magnetic_order": "none"}, "notes_on_the_results": {"notes": ["Part of Sb 5p lies far down, among the s bands, which pull its lower mark down to −12.7 eV, and can pull its centre too, which comes out at −4.80 eV, so neither is given as a value.", "The remaining notes are on the crystal's structure and ground state.", "Without spin–orbit coupling, a narrow gap in r²SCAN of a compound of Sb, Te, Hg or Tl can be too wide as well as too narrow."]}, "run_times": {"this_property": ["Our DFT code, r²SCAN single point with density of states (20 atoms, 96 k-points, 525-point k-mesh for the density of states): 36 s on 16 vCPUs (AMD EPYC)."]}}